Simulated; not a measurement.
{"formula": "PbSe", "space_group": "Fm-3m", "property": "the elastic constants, and the bulk, shear and Young's moduli", "method": {"name": "small strains, starting from the crystal as relaxed in MS2", "program": "VASP 6.6.1", "run_in": "MS2", "as_run": ["VASP strained the relaxed crystal, in MS2."], "in_general": "The cell is strained slightly along each independent direction, its atoms are relaxed, and the elastic constants are read from the stresses, in the ground state's own method and magnetic order. The moduli are Hill's means for a dense polycrystal at 0 K. They say how a perfect crystal gives at first, and nothing of when it yields or breaks. Our DFT code, VASP or ABINIT gives the forces and stresses, and our own scripts fit the constants to them. Outside our DFT code they also relax the atoms, and they correct VASP's stress for its cutoff."}, "notes": ["VASP strained the relaxed crystal, in MS2."], "caution": "Some of these results are doubtful; see the notes after them.", "structure": {"cell": {"a": 6.118}, "sites": [["Pb", "4a", 0, 0, 0], ["Se", "4b", 0.5, 0.5, 0.5]], "relaxed_in": "MS2", "starting_structure": "a measured one from the Crystallography Open Database"}, "values": {"bulk_modulus_in_GPa": 54, "shear_modulus_in_GPa": 30, "Young's_modulus_in_GPa": 76}, "notes_on_the_results": {"notes": ["Elastic constants in GPa (atoms relaxed under strains of about 1%): C₁₁ = 137, C₁₂ = 12.0, C₄₄ = 17.2.", "A polycrystal, by Hill's mean: bulk modulus 53.8 GPa, shear modulus 29.8 GPa, Young's modulus 75.5 GPa, Poisson's ratio 0.27. The crystal is so anisotropic that the mean is only a rough guide, since Reuss's and Voigt's bounds put the shear modulus between 24.2 and 35.4 GPa."]}, "run_times": {"this_calculation": ["The learned potential PET-OMat, finite-difference Hessian to precondition DFT's relaxation, 2 runs (2 atoms): 1 s each on 4 vCPUs (AMD EPYC).", "VASP, MS2 relaxation in a fixed cell for the elastic constants, 2 runs (2 atoms, 1,024 k-points, 1 step): 29 to 38 s each on 16 vCPUs.", "Together these used 18 vCPU-minutes."]}}